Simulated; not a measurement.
{"formula": "HgCrSbCl6", "space_group": "P312", "property": "magnetocrystalline anisotropy and orbital moments", "method": {"name": "r²SCAN with spin–orbit coupling, in the projected form, by second variation", "program": "dft", "known_error": "On insulators with first-row d³ or high-spin d⁵ ions in our tests, it missed the measured anisotropy by up to 0.35 meV per magnetic atom. On eight of those in the DFT code, second variation missed by up to 0.13 meV, which was half of that crystal's measured value, and gave the wrong sign for one with a tiny anisotropy. r²SCAN has no unique form for spins that can tilt. On 60 random magnets with small cells, in the DFT code but with older PAW data and coarser k-meshes, the spin–orbit part in its multicollinear form, which we trust less, differed from the projected form's by a median of 21%, and had the other sign for 6. In the projected form, second variation came within 10% of self-consistent runs for 56 of the 58 of those that had both."}, "notes": ["These values belong to the calculated collinear order, which may well not be the real one, and another order would have others.", "Spin–orbit coupling is added to the collinear state by second variation. In r²SCAN the spin moments within atomic spheres are Cr ±2.69 μB. This calculation leaves out the U, so its moments and gap differ from the ground state's. Without spin–orbit coupling, and on a rough k-mesh, the gap is about 1.5 eV.", "With so heavy an element, second variation can be a third off a self-consistent result.", "The anisotropy is for 0 K, and includes the dipolar energy. We haven't tested the orbital moments against measurements.", "The remaining notes are on the crystal's structure and ground state.", "In our tests on five chlorides and bromides, the gap in r²SCAN with a U was up to 1.5 eV too narrow.", "r²SCAN+U+rVV10 can choose the wrong magnetic order, or give one to a crystal that really has none."], "caution": "The crystal's structure or ground state is in some doubt; see the notes after the results.", "values": {"anisotropy_constant_MJ_per_m3": 0.0006, "anisotropy_energy_meV_per_magnetic_atom": 0.0011, "easy_axis": "[1 0 0.70]", "hard_axis": "[120]", "direction_is_clear_of_the_known_error": false, "orbital_moments_μB": {"spins along [1 0 0.70]": {"Cr": -0.017}, "spins along [1 0 −0.87]": {"Cr": -0.017}}}, "structure": {"cell": {"a": 6.434, "c": 8.247}, "sites": [["Hg", "1a", 0, 0, 0], ["Cr", "1d", "1/3", "2/3", 0.5], ["Sb", "1f", "2/3", "1/3", 0.5], ["Cl", "6l", 0.0354, 0.3715, 0.6698]], "relaxed_in": "r²SCAN+U+rVV10 (U = 1 eV on Cr)", "starting_structure": "a calculated one from the Alexandria database"}, "ground_state": {"method": "r²SCAN+U+rVV10", "program": "dft", "energy_above_hull_meV_per_atom": 133, "magnetic_order": "antiferromagnetic"}, "notes_on_the_results": {"notes": ["In the calculated order, spins are opposed in 2/3 of the Cr–Cr pairs at 6.43 Å and in all at 8.25 Å. The real crystal's pattern can be another.", "The easiest direction comes out as [1 0 0.70]. Spins along [1 0 −0.87] cost 0.0011 meV per magnetic atom more, and along [120], the hardest, 0.0046. The barrier between the first two is K = 0.0006 MJ/m³. K is less than semilocal functionals usually miss by in an insulator, so which direction is easier isn't settled. The order has less symmetry than the crystal, and this is for the domain whose spins are reversed by the shortest step along [110] and kept by that along a.", "In meV per magnetic atom, the energy along [1 0 −0.87] less that along [1 0 0.70] is made of +0.0008 from spin–orbit coupling in second variation and +0.0003 from the dipolar fields between the atoms (without a sample's shape). Half the change in each element's spin–orbit energy is Hg +0.0002, Cr +0.0015, Sb +0.0001, Cl −0.0011. That splits what two elements cause together equally between them, and would add up to the first part if second order were exact.", "Orbital moments are means over a site's atoms, projected on orthogonalised (Löwdin) atomic orbitals, in second variation, and positive where parallel to the atom's spin.", "The dipolar part is summed over the spin density of the run without spin–orbit coupling. It leaves out each atom's field on itself, taking an atom to be all the points that lie nearest to it. With touching spheres as the atoms, it would be +0.0004 meV per magnetic atom, in place of +0.0003.", "In its projected form, r²SCAN sees the spin density only along the direction that is being tested, so a tilt of the spins away from that direction has no exchange field.", "The finest k-mesh has 192 points, with a smearing of 0.05 eV. The directions are compared by their free energies at that smearing. The PAW data and the cutoff, of 528 eV, are the defaults of the DFT code.", "The remaining notes are on the crystal's structure and ground state.", "The crystal's strongest bonds, judged by their lengths, formed layers before its relaxation, and now form a three-dimensional network."]}, "run_times": {"this_property": ["r²SCAN single point (18 atoms, 24 k-points, spin-polarised): 36 s on 8 vCPUs (Intel Xeon).", "NumPy and SciPy, dipolar sum over the spin density: 16 s on 8 vCPUs (Intel Xeon).", "r²SCAN single point with force-theorem magnetic anisotropy, continued from the converged state, 2 runs (18 atoms, 24 k-points, spin-polarised): 81 s and 5.4 min (192-point k-mesh for the non-self-consistent bands) on 8 vCPUs (Intel Xeon).", "Together these used 61 vCPU-minutes."]}}